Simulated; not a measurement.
{"formula": "Na3MgIr2O6", "space_group": "C2/m", "property": "band gap", "method": {"name": "HSE06, without phonons or spin–orbit coupling", "program": "The DFT code (and the DFT code for the ground state's spin–orbit coupling)", "known_error": "We have no test on such magnets, and in our tests on 44 magnetic insulators of 3d metals HSE06 missed the measured gap by 0.7 eV on average."}, "notes": ["Whether the gap is direct is judged in the zone of the magnetic cell, which is twice as large as the crystal's primitive cell and folds its bands.", "In our tests on eight semiconductors of Ru or Ir, HSE06's gaps were 0.3 eV wider than measured on average, and r²SCAN's were the nearer in six.", "Spin–orbit coupling, which is left out, may change this gap.", "An atomic sphere holds only a third to three quarters of a 4d or 5d ion's spin.", "The remaining notes are on the crystal's structure and ground state.", "r²SCAN can choose the wrong magnetic order, or give one to a crystal that really has none."], "caution": "The crystal's structure or ground state is in some doubt; see the notes after the results.", "structure": {"cell": {"a": 5.469, "b": 9.002, "c": 5.512, "beta": 108.24}, "sites": [["Na", "2a", 0, 0, 0], ["Na", "4g", 0, 0.331, 0], ["Mg", "2d", 0, 0.5, 0.5], ["Ir", "4h", 0, 0.1614, 0.5], ["O", "4i", 0.2442, 0, 0.7155], ["O", "8j", 0.2318, 0.3288, 0.6977]], "relaxed_in": "r²SCAN", "starting_structure": "a guess, made by putting other elements into another crystal's structure, and relaxing or resizing it with learned potentials"}, "values": {"band_gap_eV": 1.58, "gap_type": "direct", "least_direct_gap_eV": 1.58, "band_gap_with_spin_orbit_eV": null, "sizes_of_the_largest_moments_within_atomic_spheres_μB": {"Ir": 0.3}}, "ground_state": {"method": "r²SCAN", "program": "The DFT code, and the DFT code for spin–orbit coupling, in r²SCAN's locally collinear form", "energy_above_hull_meV_per_atom": 0, "band_gap_eV": 0.64, "band_gap_with_spin_orbit_eV": 0.49, "magnetic_order": "antiferromagnetic", "kind_of_order_is_decided_in_this_method": false}, "notes_on_the_results": {"notes": ["HSE06 with spin–orbit coupling isn't set up here for magnets. The change that the coupling makes in r²SCAN would leave a gap of 1.44 eV, but what it does to this partly filled shell there needn't hold in HSE06.", "The remaining notes are on the crystal's structure and ground state.", "The magnetic order is undecided, since the lowest states are too close to rank with confidence.", "The gap depends on the order: in r²SCAN and on the same k-points, another state, with a net moment of 1.0 μB per formula unit, has a gap that is 0.20 eV narrower.", "The two runs' gaps are 0.50 eV with the coupling and 0.65 eV without it, and the gap that is given adds that change to the ground state's own. The spins' common axis was held where it started, and another may be lower in energy.", "With spin–orbit coupling, Ir's spin density can point many ways within each atom, and r²SCAN has no unique form for that. The run with it takes the locally collinear form, which follows the spin's direction at each point. The gap and Ir's spin can depend strongly on that choice, and on the code. The projected form, which is the DFT code's default and takes only the spin along one axis, tends to give narrower gaps, and the multicollinear form wider ones. None is known to be the most accurate."]}, "run_times": {"this_property": ["HSE06 single point with band energies (24 atoms, 32 k-points, bands at 8 k-points, spin-polarised): 2.1 min on 16 vCPUs (Intel Xeon)."]}}